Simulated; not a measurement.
{"formula": "Ti3Sn7O20", "space_group": "Cmmm", "property": "point defect", "of": {"defect": "F on O's site", "site": ["O", "8o", 0.2029, 0, 0.2987]}, "method": {"name": "HSE06 supercell at one k-point, with the atoms held where r²SCAN left them after a search in PBEsol, and corrected for its size", "program": "VASP 6.6.1, with our DFT code for the band gap and the permittivities, and pydefect 0.10.1 for the correction", "known_error": "Twenty donors' levels were 0.13 eV from measured ones on average, but the eight deeper than 0.1 eV were 0.3 off and the worst 1.2."}, "notes": ["Only the nearest neighbours are listed, so longer bonds may be left out.", "In such a compound of Ti, HSE06's gap may be too wide as well as too narrow, and the levels' depths err with it.", "The remaining notes are on the crystal's structure and ground state.", "The gap in r²SCAN is typically 20 to 30% too narrow, by our tests."], "caution": "Some of these results are doubtful; see the notes after them.", "values": {"host_band_gap_eV": 3.7, "stable_charges": [1, 0], "further_charges_may_be_stable": true, "transition_levels": [{"charges": "+1/0", "above_valence_band_eV": 3.24, "below_conduction_band_eV": 0.46}]}, "structure": {"cell": {"a": 6.657, "b": 6.662, "c": 15.678}, "sites": [["Ti", "2a", 0, 0, 0], ["Ti", "4l", 0, 0.5, 0.2995], ["Sn", "2c", 0.5, 0, 0.5], ["Sn", "4k", 0, 0, 0.1993], ["Sn", "4k", 0, 0, 0.3975], ["Sn", "4l", 0, 0.5, 0.0995], ["O", "4h", 0.1942, 0, 0.5], ["O", "4i", 0, 0.2972, 0], ["O", "8n", 0, 0.3088, 0.2032], ["O", "8n", 0, 0.3092, 0.3955], ["O", "8o", 0.1912, 0, 0.0959], ["O", "8o", 0.2029, 0, 0.2987]], "relaxed_in": "r²SCAN", "starting_structure": "a calculated one from the Materials Project"}, "ground_state": {"method": "r²SCAN", "program": "our DFT code", "energy_above_hull_meV_per_atom": 30, "magnetic_order": "none"}, "notes_on_the_results": {"notes": ["Charges from +1 to −1 were calculated, in a supercell of 120 atoms whose images lie 9.4 Å apart. There, at one mean-value k-point, away from Γ, VASP relaxed twelve defect structures with PBEsol, and then, with r²SCAN, the best at each charge that the defect held. A relaxation stops, often at its first step in the second functional, once it is predicted to gain under 4 meV more in the first or 8 meV in the second, and that gain is counted. One that runs out of steps may have up to 50 meV left. The size correction (after Kumagai and Oba) uses a static permittivity of 20 to 23 by axis. Of three sites it is on the one that is lowest at a charge of +1, by 0.05 and 0.43 eV in PBEsol. Its other charges were started only there, and on another site its levels may differ. Of the six sites that O has, only three were calculated.", "VASP then ran HSE06 on two of the defect's structures and on the perfect cell, with the atoms held. Those are the states that were stable in r²SCAN or might become so, and the hybrid hasn't tested any other charge. The valence-band top is the perfect cell's highest level, moved by r²SCAN's step from its k-point to the true top, and the gap of 3.7 eV is HSE06's by our DFT code. These values leave out spin–orbit coupling, which hardly changes the ground state's gap.", "As the Fermi level rises through the gap, the defect's charge goes from +1 to 0. (+1/0) lies 3.24 eV above the valence-band top and 0.46 eV below the conduction-band bottom. No negative state was found to be stable in the gap (but no starting structure put a second electron into the first one's distortion).", "Counting from the valence-band top, the study from r²SCAN's energies, in the same gap, has (+1/0) at 3.19 eV. That study's energy at a charge of 0 isn't plain r²SCAN's, whose self-interaction tends to spread a carrier. The trapped electron's energy is taken from its orbital, as calculated in the same structure without that carrier.", "At a charge of +1, it has 2 Sn at 2.17 Å and 1 Ti at 2.18 Å, where O had 1 Ti at 1.98 Å and 2 Sn at 2.06 Å. At a charge of 0, with one unpaired electron and 85% of the atoms' spin on one Ti, it has 1 Ti at 2.16 Å and 2 Sn at 2.17 Å, where O had 1 Ti at 1.98 Å and 2 Sn at 2.06 Å.", "With self-interaction taken out, the study in r²SCAN traps an electron 0.51 eV from the conduction-band bottom, at a charge of 0. Methods can differ by half an eV or more on such a carrier, even on one structure.", "At a charge of −1 the extra electrons spread widely from each of the search's usual starting structures that settled in PBEsol, whose conduction band lies too low. So four distorted starting structures were relaxed again at a k-point where that band lies 0.21 eV higher. None gave a settled structure with those electrons localised in the gap. A DX centre isn't ruled out."]}, "run_times": {"this_property": ["Our DFT code, r²SCAN single point (30 atoms, 32 k-points): 15 s on 4 vCPUs (Intel Xeon 6975P-C).", "Our DFT code, HSE06 single point with band energies (30 atoms, 36 k-points, bands at 2 k-points): 78 s on 16 vCPUs (AMD EPYC 9R45).", "Our DFT code, r²SCAN single point with band energies (30 atoms, 50 k-points, bands at 4 k-points): 11 s on 4 vCPUs (AMD EPYC 9R45).", "Our DFT code, r²SCAN DFPT Γ-point phonons, permittivity and Born charges with their ground state (30 atoms, 50 k-points, further k-points of its own for the field's response): 5.3 min on 4 vCPUs (AMD EPYC 9R45).", "pydefect, finite-size charge corrections, 18 runs: 2 to 5 s each on 4 vCPUs (AMD EPYC), summing to 54 s.", "Its runs, timed or not, include those on the perfect crystal, and the semilocal search for the defect's structures."]}}